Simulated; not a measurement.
{"formula": "CeAc3O6", "space_group": "R-3", "property": "magnetic ordering temperature, exchange couplings and magnons", "method": {"name": "r²SCAN+U (U = 1 eV on Ce) fit to collinear orders' energies, with a classical Monte Carlo", "program": "The DFT code and UppASD 6.0.2", "known_error": "Our tests had too few crystals with such spins to give its error."}, "notes": ["These values belong to the calculated collinear order, which may well not be the real one, and another order would have others.", "The couplings are from the energies of collinear orders, with the relaxed crystal held. 10 runs were made, in cells of up to 40 atoms. The k-meshes have 24 to 54 points.", "The Curie–Weiss temperature is much rougher than an ordering temperature, and can have the wrong sign where couplings compete.", "With the same couplings, quantum spins S would have mean-field and Curie–Weiss temperatures (S + 1)/S times as large as these classical ones.", "With a U the couplings and magnons may still be too strong. Classical spins order too low, which can hide that in the temperature.", "An element's sites are numbered as they come in the structure.", "The remaining notes are on the crystal's structure and ground state.", "In our tests on UO₂, CeO₂ and CeF₃, the gap in r²SCAN+U was about 1 to 3 eV too narrow (against the measured gaps in Chen and Kaltsoyannis, J. Phys. Chem. C 126, 11426, 2022; Lukens et al., Chemical Science, 2023; and Itoh et al., Journal of Luminescence, 2009).", "r²SCAN+U can choose the wrong magnetic order, or give one to a crystal that really has none."], "caution": "The crystal's structure or ground state is in some doubt; see the notes after the results.", "structure": {"cell": {"a": 10.584, "c": 12.31}, "sites": [["Ce", "3a", 0, 0, 0], ["Ce", "3b", 0, 0, 0.5], ["Ac", "18f", 0.0379, 0.2657, 0.2095], ["O", "18f", 0.0271, 0.1843, 0.874], ["O", "18f", 0.0302, 0.2158, 0.4069]], "relaxed_in": "r²SCAN+U (U = 1 eV on Ce)", "starting_structure": "a calculated one from the Alexandria database"}, "values": {"curie_temperature_K": null}, "ground_state": {"method": "r²SCAN+U", "program": "dft", "energy_above_hull_meV_per_atom": 16, "magnetic_order": "ferromagnetic", "kind_of_order_is_decided_in_this_method": false}, "notes_on_the_results": {"notes": ["Because of the f moments of Ce, none of the figures below is given as a value.", "They are fitted to E = −Σ J e·e over pairs of unit vectors, so a positive J favours parallel spins. There are 4 couplings, out to 7.4 Å, which take in those of longer bonds. The fit misses the energies by 0.00 meV per spin, where those energies span 0.11 meV per spin. The spins are Ce1 1.0 and Ce2 1.0 μB, by the orders' net moments. Spin–orbit coupling is left out, and the functional describes the f moments of Ce badly, so what follows may be far from the truth.", "The chief couplings in meV, each with the first atom's number of such neighbours: Ce1–Ce2 +0.05 (2 at 6.15 Å), 0.00 (6 at 6.45 Å); Ce1–Ce1 0.00 (6 at 7.36 Å); Ce2–Ce2 0.00 (6 at 7.36 Å).", "All of one atom's couplings add up to: Ce1 +0.09, Ce2 +0.11 meV.", "Cooled in UppASD, the model ends in a spiral with a period of about 9.2 Å, 0.01 meV per spin below this order. That gain is 11.4% of the cooled state's energy. In that state the Ce1–Ce1 pairs at 7.36 Å that are parallel in this order have a mean cosine of −0.50, and the Ce2–Ce2 pairs at 7.36 Å that are parallel in this order have a mean cosine of −0.50.", "In a classical Monte Carlo (UppASD) the cooled state orders at 0.10 K, against 0.43 K in mean field. That state isn't the collinear order that was calculated. The Curie–Weiss temperature is +0.38 K for these classical spins.", "The remaining notes are on the crystal's structure and ground state.", "The magnetic order is undecided, since the lowest states are too close to rank with confidence."]}, "run_times": {"this_property": ["r²SCAN+U single point, 10 runs (spin-polarised): from 20 s (20 atoms, 54 k-points) to 2.2 min (40 atoms, 24 k-points) on 16 vCPUs (Intel Xeon), summing to 13 min.", "UppASD, classical Heisenberg Monte Carlo temperature scan with the model's ground state (2 spins and 14 couplings per cell, supercells of some thousands of spins): 46 s on 16 vCPUs (AMD EPYC).", "Together these used 3.5 vCPU-hours."]}}